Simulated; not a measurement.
{"formula": "GaAlF6", "space_group": "R-3", "property": "point defect", "of": {"defect": "O on F's site"}, "method": {"name": "HSE06 supercell at one k-point, with the atoms held where r²SCAN left them after a search in PBEsol, and corrected for its size", "program": "VASP 6.6.1, with our DFT code for the band gap and the permittivities, and pydefect 0.10.1 for the correction"}, "notes": ["Charges from +1 to −1 were calculated, in a supercell of 64 atoms whose images lie 9.8 Å apart. There, at one mean-value k-point, away from Γ, VASP relaxed eleven defect structures with PBEsol, and then, with r²SCAN, the best at each charge that the defect held. A relaxation stops, often at its first step in the second functional, once it is predicted to gain under 4 meV more in the first or 8 meV in the second, and that gain is counted. One that runs out of steps may have up to 50 meV left. The size correction (after Kumagai and Oba) uses a static permittivity of 5.2 to 5.7 by axis.", "Each charge's spin was chosen at a k-point that splits degenerate levels, and in PBEsol unless another came close there, so a higher one may be the true one. Only the nearest neighbours are listed, so longer bonds may be left out.", "The remaining notes are on the crystal's structure and ground state.", "The gap of a halide in r²SCAN is typically 25 to 35% too narrow, by our tests."], "caution": "Some of these results are doubtful; see the notes after them.", "structure": {"cell": {"a": 4.903, "c": 12.792}, "sites": [["Ga", "3a", 0, 0, 0], ["Al", "3b", 0, 0, 0.5], ["F", "18f", 0.0082, 0.3986, 0.2481]], "relaxed_in": "r²SCAN", "starting_structure": "a calculated one from the Alexandria database"}, "values": {"host_band_gap_eV": 8.92, "stable_charges": [1, 0, -1], "transition_levels": [{"charges": "+1/0", "above_valence_band_eV": 1.91, "below_conduction_band_eV": 7.01}, {"charges": "0/-1", "above_valence_band_eV": 4.98, "below_conduction_band_eV": 3.94}]}, "ground_state": {"method": "r²SCAN", "program": "our DFT code", "energy_above_hull_meV_per_atom": 4, "magnetic_order": "none"}, "notes_on_the_results": {"notes": ["VASP then ran HSE06 on three of the defect's structures and on the perfect cell, with the atoms held. Those are the states that were stable in r²SCAN or might become so, and the hybrid hasn't tested any other charge. The valence-band top is the perfect cell's highest level, moved by r²SCAN's step from its k-point to the true top, and the gap of 8.9 eV is HSE06's by our DFT code.", "As the Fermi level rises through the gap, the defect's charge goes from +1 to 0, then −1. (+1/0) lies 1.91 eV above the valence-band top and 7.01 eV below the conduction-band bottom. (0/−1) lies 4.98 eV above the valence-band top and 3.94 eV below the conduction-band bottom.", "Counting from the valence-band top, the study from r²SCAN's energies, in the same gap, has (+1/0) at 1.95 eV; (0/−1) at 4.99 eV.", "At a charge of −1, it has 1 Al at 1.71 Å and 1 Ga at 1.77 Å, where F had 1 Al at 1.81 Å and 1 Ga at 1.89 Å. At a charge of 0, with one unpaired electron and 92% of the atoms' spin on one O, it has 1 Al at 1.86 Å and 1 Ga at 1.91 Å, where F had 1 Al at 1.81 Å and 1 Ga at 1.89 Å. At a charge of +1, with two unpaired electrons and 87% of the atoms' spin on one O, it has 1 Al at 1.99 Å, 1 Ga at 2.11 Å and 1 F at 2.36 Å, where F had 1 Al at 1.81 Å, 1 Ga at 1.89 Å and 1 F at 2.55 Å.", "HSE06 often makes so wide a gap too narrow, by a few tenths of an eV or, in the widest, by over 2 eV, so levels may lie further from one edge or both than is given, and one just inside the true gap may be missed."], "on_the_method": {"known_error": "Only two deep acceptors' levels were checked, which were 0.06 and 0.13 eV deeper than measured."}}, "run_times": {"this_property": ["Our DFT code, r²SCAN single point (8 atoms, 100 k-points): 5 s on 4 vCPUs (AMD EPYC).", "Our DFT code, HSE06 single point with band energies (8 atoms, 4×4×4 k-mesh, bands at 1 k-point): 15 s on 16 vCPUs (AMD EPYC).", "Our DFT code, r²SCAN single point with band energies (8 atoms, 6×6×6 k-mesh, bands at 4 k-points): 6 s on 4 vCPUs (AMD EPYC).", "Our DFT code, r²SCAN DFPT Γ-point phonons, permittivity and Born charges with their ground state (8 atoms, 100 k-points, further k-points of its own for the field's response): 11 s on 16 vCPUs (AMD EPYC).", "pydefect, finite-size charge corrections, 12 runs: 2 s each on 4 vCPUs, summing to 24 s.", "Its runs, timed or not, include those on the perfect crystal, and the semilocal search for the defect's structures."]}}